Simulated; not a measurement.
{"material": "amorphous Sc₀.₆Zr₀.₄O₁.₇ on monolayer WSe₂", "family": "amorphous insulators on monolayer channels", "design": {"channel": "WSe2", "host": "Sc", "guest": "Zr", "share": 0.4, "nitrogen": 0}, "what": "one periodic stack of amorphous Sc₀.₆Zr₀.₄O₁.₇ and monolayer WSe₂, with two interfaces", "formula": "Sc28W12Zr19H8O84Se24", "method": "A stack is periodic, with one perfect trigonal prismatic sheet of 12 formula units between the two faces of a film of the insulator. The film was melted and quenched alone by the learned potential PET-MAD, with every mass set to 25 u, and four hydrogens on each face, which extra anions balance (two H₂O in an oxide). Restraints kept it within 21 Å, the anions apart, and each hydrogen on an anion near its face. That potential, with D3's dispersion, laid the sheet on the film and set the stack's height. Then r²SCAN+rVV10 relaxed its atoms for up to about eight steps at Γ, and r²SCAN at one other k-point lined up the sheet and the film's middle by the potentials at their atoms. The insulator's edges are medians over 6 cells of the glass alone, which PET-MAD quenched and r²SCAN relaxed. They are from PBE0 with 1/ε∞ of exact exchange, in one snapshot of PET-MAD's zero-point and 300 K vibrations. The sheet is cut from the 2H crystal, as r²SCAN+rVV10 relaxes that. Its edges are the free sheet's in HSE06, each moved as spin–orbit coupling moves r²SCAN's. The code is our DFT code, but for the crystal, the spin–orbit shifts and the glass's ε∞, which are VASP's.", "check_against_measurements": {"summary": "This method failed its check, against 20 barriers for holes by photoemission on MoS₂ and WS₂ of one or more layers. A change of insulator was 1.31 eV off (root mean square), where 0.5 was allowed and predicting no change gives 1.28. The values were 1.0 eV off, and the worst, one each of TiO₂ and ZnO, 2.5 eV. Three changes of channel on silica were 0.95 eV off, against 0.57. Six conduction edges by internal photoemission were from 0.4 eV too low to 1.4 eV too high. These figures are from before hydrogen was tethered to the anions in the melt. The channel's gap, which the barrier for electrons subtracts, is unchecked, as are the density, the permittivity and the bonds.", "properties": {}}, "caveats": ["The barriers rest on the dipoles of the film's faces, which the potential and the assumed amount of hydrogen set, and the standard errors leave that out. The potential feels no long-range field, and nothing keeps a film unpolarised. So a stack's barriers are for the film's middle, between faces whose own can differ by 2 eV. An insulator that is grown on a sheet may meet it quite differently, and its screening of the sheet's gap isn't included.", "A stack has a gap if r²SCAN gives it over 0.3 eV at its one k-point. The others are averaged in, and the mean is unsound if they are the majority.", "By our own rule, a cell is partly crystallised if its cations' strongest Bragg peak is over half a perfect crystal's. Glassy ones have 0.15 to 0.4 of it, and some lie between.", "The hybrid's gaps of these glasses can miss those of real films by about 2 eV either way. Silica's is 9.9 eV against a measured 8.9 (Afanas'ev and Stesmans, 2000).", "The quick quench leaves defects in some films, such as molecules of water, or silicon with under four anions."], "this_stack": {"electron_barrier_ev": 1.598, "hole_barrier_ev": 2.275, "r2scan_gap_at_one_k_point_ev": 2.203}, "mean_of_all_stacks": {"electron_barrier_ev": 1.567, "hole_barrier_ev": 2.307, "percent_with_a_gap": 100.0}, "partly_crystallised": false, "strongest_bragg_peak_of_the_cations": 0.327, "closest_pair_across_without_hydrogen": {"atoms": "Se–O", "angstrom": 2.95}, "hydrogens_on_no_anion": 0, "oxygens_with_two_or_more_hydrogens": 1, "quench_ps": 14.4, "structure_from_learned_potential": {"lattice_angstrom": [[11.424, 0.0, 0.0], [-5.712, 9.894, 0.0], [0.0, 0.0, 24.333]], "sites_fractional": [["W", 0.1259, 0.6505, 0.0549], ["Se", 0.7953, 0.3167, 0.9855], ["Se", 0.7942, 0.3189, 0.1229], ["W", 0.2951, 0.9861, 0.0541], ["Se", 0.9618, 0.6507, 0.9849], ["Se", 0.9583, 0.651, 0.1211], ["W", 0.1285, 0.1514, 0.0533], ["Se", 0.7944, 0.8186, 0.9856], ["Se", 0.7955, 0.8174, 0.1223], ["W", 0.2948, 0.4829, 0.0545], ["Se", 0.9606, 0.1508, 0.9858], ["Se", 0.963, 0.1508, 0.1229], ["W", 0.4624, 0.819, 0.055], ["Se", 0.1263, 0.4818, 0.9881], ["Se", 0.1281, 0.4843, 0.1229], ["W", 0.4616, 0.3177, 0.0527], ["Se", 0.1288, 0.9848, 0.9847], ["Se", 0.1274, 0.9843, 0.1214], ["W", 0.6287, 0.6509, 0.054], ["Se", 0.2944, 0.318, 0.9841], ["Se", 0.2956, 0.3166, 0.1222], ["W", 0.7954, 0.9851, 0.0547], ["Se", 0.4608, 0.6507, 0.9871], ["Se", 0.4616, 0.6507, 0.1226], ["W", 0.6289, 0.1517, 0.0544], ["Se", 0.2932, 0.8176, 0.9879], ["Se", 0.294, 0.8183, 0.1227], ["W", 0.794, 0.4838, 0.0531], ["Se", 0.4626, 0.1502, 0.9851], ["Se", 0.4616, 0.1525, 0.1221], ["W", 0.9612, 0.818, 0.053], ["Se", 0.6287, 0.4851, 0.9846], ["Se", 0.6275, 0.4835, 0.1216], ["W", 0.9597, 0.316, 0.0551], ["Se", 0.6293, 0.985, 0.9868], ["Se", 0.6288, 0.9853, 0.1233], ["O", 0.9597, 0.4432, 0.5219], ["O", 0.6085, 0.6812, 0.7461], ["Zr", 0.2456, 0.3744, 0.3815], ["Sc", 0.2146, 0.048, 0.6979], ["O", 0.7787, 0.4869, 0.684], ["Sc", 0.4569, 0.1104, 0.5105], ["Sc", 0.2021, 0.1498, 0.4744], ["O", 0.7298, 0.0957, 0.3484], ["O", 0.434, 0.022, 0.8168], ["Sc", 0.8186, 0.6731, 0.5037], ["O", 0.0694, 0.0296, 0.6346], ["O", 0.1983, 0.6209, 0.8774], ["O", 0.6852, 0.341, 0.3888], ["O", 0.305, 0.2686, 0.3386], ["O", 0.8905, 0.7323, 0.328], ["Sc", 0.603, 0.9299, 0.4016], ["O", 0.4035, 0.1117, 0.3435], ["Sc", 0.2806, 0.3143, 0.8475], ["O", 0.8933, 0.2964, 0.4232], ["O", 0.473, 0.3379, 0.847], ["Zr", 0.7676, 0.6717, 0.6956], ["Zr", 0.4359, 0.7169, 0.7346], ["O", 0.0169, 0.0508, 0.3424], ["Sc", 0.2155, 0.3366, 0.7375], ["Zr", 0.8827, 0.0015, 0.5061], ["Zr", 0.7758, 0.5486, 0.3701], ["O", 0.0059, 0.7086, 0.539], ["O", 0.3848, 0.5635, 0.3705], ["Zr", 0.9995, 0.4606, 0.3717], ["O", 0.302, 0.7315, 0.6711], ["O", 0.1218, 0.8135, 0.8591], ["Zr", 0.4674, 0.4257, 0.6624], ["Zr", 0.265, 0.5732, 0.6164], ["O", 0.3617, 0.477, 0.7991], ["O", 0.8615, 0.1642, 0.5141], ["O", 0.2571, 0.1895, 0.7831], ["O", 0.4323, 0.8639, 0.3601], ["O", 0.7811, 0.6953, 0.4256], ["Sc", 0.7624, 0.3486, 0.4743], ["O", 0.3359, 0.0998, 0.4437], ["Zr", 0.0916, 0.628, 0.4898], ["O", 0.5052, 0.9936, 0.4567], ["O", 0.5964, 0.0959, 0.6378], ["O", 0.1298, 0.8804, 0.7451], ["O", 0.577, 0.4886, 0.3699], ["O", 0.9436, 0.7216, 0.6495], ["O", 0.7801, 0.0418, 0.7918], ["O", 0.5496, 0.8371, 0.8045], ["O", 0.0239, 0.9564, 0.4645], ["Sc", 0.6509, 0.2712, 0.6706], ["O", 0.2084, 0.9012, 0.6422], ["Zr", 0.4343, 0.8178, 0.5189], ["O", 0.9201, 0.5589, 0.4311], ["O", 0.6283, 0.6763, 0.8599], ["Sc", 0.2078, 0.2419, 0.5937], ["Sc", 0.2953, 0.8303, 0.8439], ["Zr", 0.9084, 0.0122, 0.675], ["Sc", 0.2116, 0.0683, 0.3195], ["O", 0.92, 0.3906, 0.821], ["O", 0.365, 0.534, 0.686], ["O", 0.6519, 0.203, 0.5256], ["O", 0.0163, 0.6134, 0.7637], ["O", 0.4882, 0.7478, 0.4501], ["Zr", 0.0608, 0.7334, 0.3035], ["O", 0.6333, 0.5914, 0.631], ["Sc", 0.9266, 0.2312, 0.7803], ["O", 0.6369, 0.2434, 0.7677], ["O", 0.6704, 0.9212, 0.5392], ["O", 0.5546, 0.3194, 0.474], ["O", 0.1101, 0.4328, 0.7287], ["O", 0.1305, 0.371, 0.6042], ["O", 0.8122, 0.3252, 0.6153], ["O", 0.0884, 0.6791, 0.2284], ["Sc", 0.9703, 0.3339, 0.6572], ["Zr", 0.528, 0.4099, 0.5403], ["Sc", 0.1187, 0.7188, 0.6923], ["O", 0.4543, 0.8358, 0.8911], ["Zr", 0.9877, 0.7828, 0.8031], ["Zr", 0.1171, 0.5153, 0.8045], ["O", 0.154, 0.6527, 0.3483], ["O", 0.1411, 0.897, 0.3648], ["Sc", 0.8215, 0.4411, 0.7631], ["Sc", 0.4119, 0.9477, 0.6498], ["O", 0.8798, 0.8589, 0.7406], ["Sc", 0.7257, 0.1234, 0.5772], ["O", 0.2747, 0.2559, 0.6737], ["O", 0.7462, 0.8357, 0.6544], ["O", 0.8381, 0.2831, 0.72], ["O", 0.5255, 0.9099, 0.7097], ["Zr", 0.4471, 0.1974, 0.7864], ["O", 0.2823, 0.7058, 0.7802], ["O", 0.2407, 0.6422, 0.541], ["Sc", 0.8838, 0.5198, 0.6023], ["O", 0.1532, 0.9277, 0.2583], ["Sc", 0.031, 0.3208, 0.4959], ["O", 0.8185, 0.9816, 0.426], ["Sc", 0.3389, 0.9521, 0.3983], ["O", 0.4046, 0.9492, 0.5626], ["Sc", 0.0463, 0.8601, 0.5938], ["Sc", 0.5604, 0.5191, 0.8027], ["O", 0.7816, 0.6039, 0.782], ["Zr", 0.742, 0.8441, 0.8027], ["O", 0.2608, 0.784, 0.4544], ["O", 0.6485, 0.7883, 0.3617], ["Sc", 0.3173, 0.6843, 0.3949], ["Sc", 0.5965, 0.03, 0.7736], ["O", 0.5231, 0.3898, 0.7365], ["O", 0.407, 0.1008, 0.7061], ["O", 0.3268, 0.1908, 0.5427], ["Zr", 0.4761, 0.2823, 0.393], ["O", 0.8555, 0.8336, 0.5527], ["O", 0.4594, 0.7215, 0.5883], ["O", 0.9033, 0.5175, 0.3173], ["O", 0.0751, 0.1607, 0.532], ["O", 0.8917, 0.8593, 0.848], ["O", 0.608, 0.6093, 0.5102], ["O", 0.1496, 0.5047, 0.4353], ["O", 0.7476, 0.4908, 0.5377], ["O", 0.3806, 0.431, 0.5838], ["O", 0.0861, 0.2278, 0.4319], ["O", 0.0218, 0.1707, 0.7254], ["O", 0.5411, 0.327, 0.6156], ["O", 0.0617, 0.3363, 0.3376], ["Sc", 0.5642, 0.63, 0.4197], ["O", 0.1125, 0.3213, 0.8234], ["Zr", 0.9257, 0.15, 0.3753], ["Sc", 0.9403, 0.8799, 0.3891], ["O", 0.0618, 0.5531, 0.6376], ["O", 0.8748, 0.1298, 0.6285], ["O", 0.3531, 0.3518, 0.4439], ["Sc", 0.6484, 0.7538, 0.5831], ["H", 0.6058, 0.7544, 0.3267], ["H", 0.7002, 0.1617, 0.347], ["H", 0.1558, 0.9246, 0.2188], ["H", 0.0507, 0.5841, 0.2213], ["H", 0.6938, 0.686, 0.8873], ["H", 0.5058, 0.8307, 0.8542], ["H", 0.1382, 0.5984, 0.9083], ["H", 0.4257, 0.7509, 0.9096]]}, "structure_after_r2scan": {"lattice_angstrom": [[11.424, 0.0, 0.0], [-5.712, 9.894, 0.0], [0.0, 0.0, 24.333]], "sites_fractional": [["W", 0.0959, 0.6411, 0.0519], ["Se", 0.7634, 0.3067, 0.9826], ["Se", 0.7632, 0.3088, 0.1203], ["W", 0.2636, 0.9759, 0.0517], ["Se", 0.9303, 0.6409, 0.9819], ["Se", 0.9282, 0.6404, 0.1194], ["W", 0.0962, 0.1406, 0.0507], ["Se", 0.7637, 0.8088, 0.9832], ["Se", 0.7637, 0.8068, 0.1201], ["W", 0.2633, 0.4743, 0.0513], ["Se", 0.9289, 0.1407, 0.9827], ["Se", 0.9314, 0.1411, 0.1206], ["W", 0.431, 0.8087, 0.052], ["Se", 0.0943, 0.4718, 0.9841], ["Se", 0.0969, 0.4745, 0.1204], ["W", 0.4307, 0.3077, 0.0503], ["Se", 0.0968, 0.9741, 0.982], ["Se", 0.0958, 0.9743, 0.1196], ["W", 0.5967, 0.6408, 0.0513], ["Se", 0.2632, 0.3078, 0.9814], ["Se", 0.264, 0.3072, 0.119], ["W", 0.7643, 0.9751, 0.0522], ["Se", 0.43, 0.6413, 0.9833], ["Se", 0.43, 0.6406, 0.1202], ["W", 0.5971, 0.1416, 0.0519], ["Se", 0.2635, 0.8095, 0.9847], ["Se", 0.2634, 0.8084, 0.1205], ["W", 0.7633, 0.4743, 0.0506], ["Se", 0.4307, 0.1401, 0.9822], ["Se", 0.4303, 0.1426, 0.1201], ["W", 0.9302, 0.8074, 0.0509], ["Se", 0.5975, 0.4753, 0.9819], ["Se", 0.5965, 0.4736, 0.1194], ["W", 0.9291, 0.3064, 0.0521], ["Se", 0.5988, 0.9759, 0.9839], ["Se", 0.5973, 0.9751, 0.1209], ["O", 0.9704, 0.4498, 0.5238], ["O", 0.6166, 0.68, 0.7461], ["Zr", 0.2549, 0.3823, 0.3906], ["Sc", 0.2171, 0.0447, 0.7029], ["O", 0.7868, 0.4869, 0.6845], ["Sc", 0.4676, 0.1147, 0.5121], ["Sc", 0.207, 0.1453, 0.477], ["O", 0.7425, 0.102, 0.3498], ["O", 0.4446, 0.023, 0.812], ["Sc", 0.8326, 0.6786, 0.5041], ["O", 0.0691, 0.0244, 0.6431], ["O", 0.1896, 0.6299, 0.8776], ["O", 0.6937, 0.3465, 0.39], ["O", 0.3105, 0.273, 0.3471], ["O", 0.8995, 0.7376, 0.3292], ["Sc", 0.614, 0.9368, 0.4026], ["O", 0.4127, 0.1193, 0.3449], ["Sc", 0.2876, 0.3081, 0.8462], ["O", 0.8996, 0.3036, 0.4229], ["O", 0.4799, 0.3353, 0.8464], ["Zr", 0.7778, 0.6701, 0.6953], ["Zr", 0.4433, 0.714, 0.7342], ["O", 0.0272, 0.0601, 0.3465], ["Sc", 0.2325, 0.344, 0.7366], ["Zr", 0.8898, 0.0026, 0.5081], ["Zr", 0.7851, 0.552, 0.371], ["O", 0.0183, 0.714, 0.5409], ["O", 0.3962, 0.5681, 0.3735], ["Zr", 0.0121, 0.4674, 0.3731], ["O", 0.31, 0.7296, 0.6703], ["O", 0.1201, 0.818, 0.8627], ["Zr", 0.4779, 0.4252, 0.661], ["Zr", 0.2772, 0.5751, 0.6149], ["O", 0.3707, 0.4754, 0.799], ["O", 0.8775, 0.1719, 0.5174], ["O", 0.2645, 0.1852, 0.7826], ["O", 0.4446, 0.8711, 0.3603], ["O", 0.789, 0.6979, 0.4265], ["Sc", 0.7742, 0.3517, 0.4758], ["O", 0.3443, 0.103, 0.4451], ["Zr", 0.1026, 0.6343, 0.4902], ["O", 0.5144, 0.9984, 0.4575], ["O", 0.6075, 0.0969, 0.641], ["O", 0.1543, 0.8774, 0.7529], ["O", 0.5863, 0.4936, 0.3716], ["O", 0.9547, 0.7185, 0.6517], ["O", 0.7957, 0.036, 0.7723], ["O", 0.5631, 0.8463, 0.8037], ["O", 0.0281, 0.9546, 0.4646], ["Sc", 0.6616, 0.2761, 0.6692], ["O", 0.2137, 0.9002, 0.6455], ["Zr", 0.4434, 0.8212, 0.5189], ["O", 0.9327, 0.5665, 0.432], ["O", 0.6299, 0.6743, 0.8593], ["Sc", 0.2161, 0.2363, 0.5959], ["Sc", 0.287, 0.8381, 0.8335], ["Zr", 0.9069, 0.0146, 0.6829], ["Sc", 0.2189, 0.0764, 0.3223], ["O", 0.9278, 0.386, 0.8214], ["O", 0.3727, 0.5321, 0.6855], ["O", 0.6638, 0.2045, 0.5265], ["O", 0.025, 0.6135, 0.7666], ["O", 0.5005, 0.7554, 0.4506], ["Zr", 0.0695, 0.7402, 0.3041], ["O", 0.6436, 0.5927, 0.6305], ["Sc", 0.941, 0.2333, 0.7791], ["O", 0.6481, 0.2434, 0.7645], ["O", 0.6811, 0.9256, 0.5408], ["O", 0.5638, 0.3185, 0.4757], ["O", 0.1219, 0.4369, 0.7301], ["O", 0.1348, 0.3706, 0.5952], ["O", 0.8224, 0.3265, 0.6149], ["O", 0.0796, 0.6856, 0.2266], ["Sc", 0.9815, 0.335, 0.6567], ["Zr", 0.5366, 0.4162, 0.5387], ["Sc", 0.1292, 0.7155, 0.6942], ["O", 0.4368, 0.8355, 0.8859], ["Zr", 0.9892, 0.7803, 0.8045], ["Zr", 0.1256, 0.5128, 0.8067], ["O", 0.1661, 0.6603, 0.3477], ["O", 0.1506, 0.9033, 0.366], ["Sc", 0.8319, 0.4404, 0.7634], ["Sc", 0.4184, 0.95, 0.6499], ["O", 0.895, 0.8541, 0.7424], ["Sc", 0.7336, 0.1223, 0.5788], ["O", 0.2861, 0.2559, 0.6741], ["O", 0.7579, 0.835, 0.6561], ["O", 0.8552, 0.2911, 0.7196], ["O", 0.531, 0.9033, 0.7068], ["Zr", 0.4597, 0.1994, 0.7843], ["O", 0.2902, 0.702, 0.7793], ["O", 0.2513, 0.6447, 0.5406], ["Sc", 0.8967, 0.5221, 0.6013], ["O", 0.1634, 0.9366, 0.2605], ["Sc", 0.0508, 0.3281, 0.5095], ["O", 0.8254, 0.9863, 0.4281], ["Sc", 0.3484, 0.9578, 0.3985], ["O", 0.4162, 0.953, 0.5638], ["Sc", 0.0518, 0.8639, 0.5979], ["Sc", 0.5693, 0.5169, 0.8033], ["O", 0.787, 0.5998, 0.7833], ["Zr", 0.7449, 0.8402, 0.8012], ["O", 0.272, 0.7894, 0.4549], ["O", 0.6625, 0.7957, 0.3627], ["Sc", 0.3284, 0.691, 0.3945], ["Sc", 0.607, 0.0302, 0.7674], ["O", 0.5312, 0.3904, 0.736], ["O", 0.4128, 0.1017, 0.7056], ["O", 0.332, 0.1866, 0.5449], ["Zr", 0.4848, 0.2876, 0.3953], ["O", 0.8645, 0.8347, 0.5545], ["O", 0.4691, 0.7226, 0.5881], ["O", 0.9142, 0.5226, 0.3187], ["O", 0.0797, 0.1443, 0.5376], ["O", 0.8915, 0.8578, 0.8487], ["O", 0.6187, 0.6152, 0.5108], ["O", 0.1629, 0.5123, 0.4361], ["O", 0.7579, 0.4953, 0.5374], ["O", 0.3869, 0.4304, 0.5845], ["O", 0.0946, 0.2343, 0.4403], ["O", 0.0432, 0.1841, 0.7241], ["O", 0.5517, 0.3292, 0.6138], ["O", 0.0764, 0.3426, 0.3422], ["Sc", 0.5764, 0.6369, 0.4211], ["O", 0.1229, 0.3219, 0.8249], ["Zr", 0.9362, 0.1607, 0.3808], ["Sc", 0.9435, 0.8842, 0.3893], ["O", 0.0719, 0.5507, 0.6383], ["O", 0.8828, 0.1297, 0.6307], ["O", 0.3667, 0.3604, 0.4515], ["Sc", 0.6592, 0.7565, 0.5844], ["H", 0.6179, 0.7622, 0.3279], ["H", 0.7133, 0.1684, 0.348], ["H", 0.1595, 0.9293, 0.2211], ["H", 0.0334, 0.5896, 0.22], ["H", 0.6963, 0.6894, 0.8871], ["H", 0.4983, 0.8371, 0.8538], ["H", 0.1194, 0.6263, 0.9007], ["H", 0.3942, 0.7448, 0.9005]]}, "definitions": "The barrier for holes is the channel's valence edge less the insulator's, and that for electrons is the insulator's conduction edge less the channel's. By our own rule, the glass's valence edge passes over one filled level for every 20 anions, which in oxides usually puts it 0.2 to 0.7 eV under the highest, and with nitrogen can put it further. Its conduction edge passes over up to as many empty levels that are spread over fewer than ten atoms.", "run_times": ["r²SCAN and HSE06 on the channel in our DFT code, 2 runs (3 to 12 atoms): 24 to 45 s each on 16 vCPUs (AMD EPYC, Intel Xeon).", "melt, quench and vibrations of the glass with PET-MAD, 6 runs (108 atoms): 1,836 to 2,384 s each on 4 vCPUs (AMD EPYC).", "r²SCAN relaxation of the glass in our DFT code, 6 runs (108 atoms): 117 to 609 s each on 16 vCPUs (AMD EPYC, Intel Xeon).", "levels of the glass in our DFT code, once with HSE06 and twice with dielectric-dependent PBE0, 6 runs (108 atoms): 247 to 283 s each on 16 vCPUs (AMD EPYC).", "melt and quench of the film with PET-MAD, 16 runs (139 atoms): 2,027 to 5,339 s each on 4 vCPUs (AMD EPYC).", "relaxation of the sheet on the film with PET-MAD and D3, 16 runs (175 atoms): 503 to 1,194 s each on 4 vCPUs (AMD EPYC).", "r²SCAN+rVV10 relaxation of the stack in our DFT code, 16 runs (175 atoms): 86 to 347 s each on 16 vCPUs (AMD EPYC)."]}